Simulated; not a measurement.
{"formula": "YPd4Ge", "space_group": "Pmma", "property": "optical response and colour of a metal", "method": {"name": "r²SCAN", "program": "dft", "known_error": "In our tests on 21 metals, its reflectance near 633 nm missed the measured one by 4 percentage points in the median, but by 19 to 28 in copper, TiN and AuAl₂, and in an earlier test by 38 in VN."}, "notes": ["The spectrum is that of independent particles, without local fields or spin–orbit coupling. The free electrons' damping isn't calculated, but taken as 0.1 eV. The transitions between bands are smeared by 0.1 eV, and their lifetimes, which would smooth peaks and dips, are left out.", "A reflectance is a flat surface's at normal incidence, and the colour is that of its mirror reflection in daylight. They and ε are means over polarisations. The film is free-standing and has that mean ε, and the sunlight is AM1.5G. The sphere is far smaller than the wavelength, and a value for a range is a mean over photon energy.", "The lowest plasmon is taken as the first energy at which ε₁ rises through zero with an ε₂ under 2, or under 5 if that zero is sharp. The strongest peak of energy loss can lie far higher. Over 8 eV ε₁ often grazes zero, so the plasmon can be many eV wide, and another zero could have counted. Its energy hasn't been tested against measurement."], "structure": {"cell": {"a": 7.647, "b": 3.916, "c": 6.912}, "sites": [["Y", "2e", 0.25, 0, 0.3591], ["Pd", "2a", 0, 0, 0], ["Pd", "2f", 0.25, 0.5, 0.054], ["Pd", "4j", 0.0555, 0.5, 0.6943], ["Ge", "2e", 0.25, 0, 0.782]], "relaxed_in": "r²SCAN", "starting_structure": "a calculated one from the Alexandria database"}, "values": {"unscreened_plasma_energy_of_free_electrons_eV": 3.41, "least_unscreened_plasma_energy_over_polarisations_eV": 2.33, "polarisation_of_plasmon_and_onset": "along b", "lowest_plasmon_eV": 12.36, "interband_onset_eV": null, "reflectance_percent": {"450 nm": 57, "550 nm": 56, "633 nm": 59, "650 nm": 59}, "permittivity_at_633_nm": {"ε1": -3.0, "ε2": 23}, "interband_ε2": {"0.5 eV": 55, "0.75 eV": 41, "1 eV": 39, "1.25 eV": 35, "1.5 eV": 28, "2 eV": 22, "3 eV": 14, "5 eV": 5.9}, "plasmonic_quality_−ε1/ε2_at_633_nm": 0.13, "colour_CIELAB": {"L*": 80, "a*": 1, "b*": 0, "C*": 1}, "sunlight_absorbed_by_an_opaque_piece_percent": 40, "daylight_through_a_10_nm_film_percent": 21, "width_of_hyperbolic_range_eV": 0.0, "absorption_of_a_small_sphere_in_water_um2_per_um3": {"400 to 700 nm": 14, "700 to 1350 nm": 4.3}, "mean_interband_ε2_from_800_to_2500_nm": 38}, "ground_state": {"method": "r²SCAN", "program": "dft", "energy_above_hull_meV_per_atom": 100, "magnetic_order": "none"}, "notes_on_the_results": {"notes": ["The free electrons' plasma energy is 3.41 eV (3.8 along a, 3.8 along b and 2.3 along c). The plasmon is given for light polarised along b, where the crystal conducts best. That polarisation's ε₁ first rises through zero at 1.09 eV, but with an ε₂ of 33 that is too damped to count as a plasmon. The lowest zero that is sharp, or has little loss, is the plasmon at 12.36 eV.", "For light polarised along b, the ε₂ of the transitions between bands is already over 1 at 0.3 eV, the lowest energy that is looked at, so no onset is given. A clear window, in which it stays under 1 just above the plasmon, is looked for only where the plasmon lies under 5 eV.", "At 633 nm, depending on the polarisation, it reflects 64% along a, 57% along b and 55% along c, a contrast of 9 points.", "The absorption of a small sphere of it in water has no strong, clear peak between 0.5 and 5 eV, but rises to 81 μm² per μm³ by 5 eV. The sphere's plasmon needs ε₁ near −3.5 and a small ε₂.", "From 6.54 eV to 8 eV, the highest that is looked at, ε₁ is negative for one polarisation and positive for another, and that is the widest of several such stretches. But to count as hyperbolic it has to be larger in size than ε₂ in both, and no such range is 0.05 eV wide. Within that stretch it comes nearest at 7.20 eV, where ε is 0.76 + 3.7i along a, −0.86 + 3.2i along b and −0.31 + 3.8i along c."]}, "run_times": {"this_property": ["r²SCAN single point with independent-particle optics (12 atoms, 320 k-points, 160-point k-mesh for the optics, 211 bands, k·p interpolation between the k-points): 1.8 min on 4 vCPUs (AMD EPYC)."]}}